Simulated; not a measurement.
{"material": "amorphous Sb₃₆Ge₂₂S₄₂", "nominal_atomic_percent": {"Ge": 22.0, "S": 42.0, "Sb": 36.0}, "how_its_cells_were_made": "A learned potential (a NEP) cooled 6 melts of about 100 atoms (starting temperature 1200 K) at 0.7 K/ps, under 0.3 GPa, and another, PET-MAD, annealed them. VASP, in r²SCAN+rVV10 without spin, then relaxed each glass's atoms and volume at 0 K. The melts were cooled under a load, which was chosen to bring six trial glasses near their measured densities. So fast a quench leaves more disorder than a real glass has, and the composition may really crystallise or unmix.", "cell": "Number 4 of 6. One cell's values scatter about the glass's.", "atoms_in_the_cell": {"Ge": 22, "S": 42, "Sb": 36}, "structure": {"method": "A learned potential's quench, last relaxed in r²SCAN+rVV10 by our DFT code.", "cubic_cell_side_angstrom": 13.998, "positions_angstrom": {"Ge": [[9.64, 12.12, 5.33], [8.41, 0.51, 10.36], [10.26, 3.19, 10.77], [11.94, 1.79, 2.14], [2.24, 2.81, 5.28], [5.75, 2.64, 9.69], [12.84, 9.43, 9.6], [1.73, 1.8, 13.04], [1.82, 10.67, 2.94], [4.35, 11.3, 0.99], [6.32, 4.28, 4.94], [1.59, 12.8, 4.81], [3.55, 7.84, 0.51], [12.55, 6.05, 4.71], [9.3, 11.47, 8.51], [7.05, 7.32, 11.26], [4.56, 3.12, 6.27], [2.78, 2.29, 2.85], [8.12, 3.15, 12.18], [7.57, 9.5, 13.96], [13.44, 13.2, 8.21], [0.89, 7.67, 2.83]], "S": [[9.95, 8.95, 0.34], [11.02, 12.64, 3.63], [4.12, 10.46, 3.01], [12.63, 11.52, 0.83], [3.41, 6.26, 6.15], [6.09, 3.95, 11.47], [8.17, 3.79, 0.29], [1.38, 8.92, 4.58], [4.66, 9.66, 13.52], [4.13, 3.57, 1.56], [1.33, 0.9, 6.12], [6.96, 7.07, 13.62], [12.69, 7.21, 2.75], [7.75, 2.11, 8.88], [7.72, 4.76, 6.67], [1.37, 8.97, 1.07], [8.57, 6.04, 10.25], [7.74, 0.95, 12.44], [2.38, 12.27, 0.51], [11.41, 3.99, 2.11], [9.98, 13.34, 7.17], [7.74, 12.51, 10.01], [8.33, 9.22, 11.22], [4.73, 0.79, 10.38], [1.95, 5.74, 2.77], [7.17, 9.37, 2.46], [12.2, 11.64, 9.44], [4.56, 3.99, 8.38], [7.18, 2.61, 3.66], [1.39, 13.03, 9.6], [6.18, 12.52, 0.79], [10.58, 1.0, 10.25], [11.05, 8.27, 8.96], [12.83, 9.22, 11.86], [10.94, 0.93, 0.37], [10.48, 12.09, 12.18], [13.73, 11.79, 6.14], [0.27, 13.66, 3.09], [5.26, 0.98, 6.34], [3.95, 0.4, 2.85], [10.31, 10.06, 5.97], [12.53, 7.73, 6.22]], "Sb": [[5.35, 0.88, 0.82], [5.92, 6.2, 3.17], [12.75, 2.69, 7.44], [7.63, 1.08, 5.59], [3.02, 4.17, 13.37], [0.46, 4.7, 6.19], [4.71, 8.06, 5.05], [7.18, 12.4, 4.37], [9.57, 9.29, 2.69], [8.8, 6.58, 3.49], [13.61, 1.46, 11.49], [0.61, 5.03, 0.72], [12.24, 3.8, 12.49], [6.6, 8.36, 7.15], [3.25, 0.16, 8.38], [10.39, 12.44, 0.6], [11.04, 4.7, 8.64], [4.04, 11.39, 7.63], [3.45, 13.78, 12.84], [12.58, 9.86, 4.84], [13.33, 5.39, 10.31], [2.5, 7.25, 11.96], [10.26, 7.63, 11.2], [12.88, 11.72, 12.33], [1.98, 10.0, 11.12], [6.83, 11.22, 6.97], [2.33, 6.67, 8.34], [4.68, 10.64, 10.34], [0.84, 3.05, 9.41], [0.55, 2.23, 1.4], [1.24, 9.39, 8.39], [9.18, 6.06, 0.18], [4.6, 7.77, 10.03], [10.45, 4.34, 4.34], [8.93, 6.92, 6.42], [12.46, 0.44, 4.48]]}}, "density": {"method": "The volume that VASP's r²SCAN+rVV10 gave after the learned potential's quench.", "known_error": "It was about 4% under the measured density in 32 chalcogenide glasses and films.", "g_per_cm3": 4.44}, "thermal_conductivity": {"method": "Calculated by the harmonic theory of Allen and Feldman, in r²SCAN+rVV10 without spin, by our plane-wave PAW DFT code. That relaxed the cell's atoms again at its volume, to 0.003 eV/Å, and found its force constants by perturbation theory, at 300 eV and Γ. They were interpolated to 4×4×4 wavevectors. The long-ranged forces of the Born charges are left out in this cell, where the filled and empty levels at that k-point, which may be a defect's, lie within 0.5 eV, and the levels there are smeared by 0.05 eV. A mode's diffusivity sums its couplings to the others by the heat flux, and we gave that sum's delta function a Gaussian's standard deviation of 0.48 meV, which is four spacings of the lower half of the modes. The modes have Bose–Einstein statistics, and the structure is frozen at every temperature. Anharmonicity, the long free paths of sound waves, any electrons' heat and a film's interfaces are left out.", "known_error": "It usually reads low, and it failed its check on changes. For about 35 chalcogenide glasses and films at room temperature, it gave a median of about 0.75 of the measured value, and 0.6 to 1.15 for eight in ten. Most bulk selenides read about 0.7, as did Ge₂Sb₂Te₅, the best-measured film, while one laboratory's films and two Te-rich glasses mostly read high. It followed the changes among bulk Ge–Ga–Se glasses, but among like tellurides it did worse than assuming none. Other temperatures are unchecked, and many such glasses soften or crystallise below 600 K.", "at_300_k_w_per_m_k": 0.17, "along_x_y_and_z_at_300_k_w_per_m_k": [0.17, 0.181, 0.159], "by_temperature_w_per_m_k": {"100 K": 0.149, "150 K": 0.161, "200 K": 0.166, "250 K": 0.168, "300 K": 0.17, "400 K": 0.172, "500 K": 0.172, "600 K": 0.173}}, "run_times": ["r²SCAN+rVV10 relaxation, perturbation theory and Allen–Feldman sums in our DFT code (100 atoms): 647 s on 16 vCPUs (AMD EPYC)."]}